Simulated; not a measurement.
{"material": "amorphous SiO₂/largely crystalline HfO₂ with an oxide layer of 75% Lu and 25% Ge", "family": "dipole layers between amorphous silica and largely crystalline hafnia", "design": {"dopant": "Ge", "codopant": "Lu", "share": 75}, "added_cations_1e14_per_cm2": {"Ge": 1.81, "Lu": 5.44}, "method": "Learned potentials made this structure. NEP89 quenched the two films, and PET-MAD relaxed them, and then, with every mass set to 25 u, melted the middle of the stack at 5000 K, held it at 3200 K for 4.5 ps, cooled it to 1400 K in 9 ps and then to 100 K, and relaxed it. r²SCAN at 500 eV (PAW, Γ point, dipole correction) then relaxed it for up to 12 steps, towards 0.12 eV/Å. Atoms tagged 0 stayed where the potentials put them, and those tagged 2 moved as one body. The undoped stacks' and crystalline oxides' values were calculated beforehand in the DFT code, with the same PAW files. A threshold shift is the vacuum step of a blank, which is the same stack with a layer of HfO₂, less this stack's.", "check_against_measurements": "This method missed its check: for six elements, differences between mean shifts were 0.32 V off, where 0.25 was allowed and predicting no change gives 0.44. That supports a large change's direction, and not its size. The other quantities are unchecked. No measured shift was compared for Ge. No measured shift was compared for Lu.", "limits": "There is no silicon channel, gate metal or fixed charge, and the layer was put at the interface by hand. The potentials have no explicit long-range electrostatics. PET-MAD's energies favour large dipoles more than r²SCAN's do, so it probably exaggerates differences between layers. The slab's free faces can set its gap. The melt's height is fixed by an assumed volume for each oxide, which the added thickness mostly repeats.", "note": "This is one small glass. Its step scatters from glass to glass by 0.6 to 1.2 V, depending on the layer, so only the mean of many is a prediction. A state's shares are as the DFT code divides it among the atoms, and another division would give other shares.", "zero_of_the_shifts": "The blank only adds HfO₂ to HfO₂, which should shift nothing, yet its vacuum step lies 0.26 ± 0.05 V from that of the stack with no layer, for an unknown cause. So the zero of these shifts is unsure by about that much, and those from the blank were mostly more negative than the measured ones. This layer's mean shift is negative from the blank and positive from the stack with no layer, so the calculation doesn't show which way it moves a threshold.", "threshold_shift_of_all_cells_V": {"mean": -0.256, "standard_error": 0.082, "cells": 127, "mean_from_the_stack_with_no_layer": 0.015}, "r2SCAN": {"vacuum_step_hafnia_less_silica_eV": -0.928, "slab_gap_eV": 3.789, "highest_filled_state_shares": {"Si": 0.01, "O": 0.88, "Hf": 0.01, "Lu": 0.1, "Ge": 0.0}, "lowest_empty_state_shares": {"Si": 0.0, "O": 0.42, "Hf": 0.56, "Lu": 0.01, "Ge": 0.01}, "threshold_shift_V": -1.163, "largest_force_left_eV_per_angstrom": 0.084, "dopants": {"Ge": {"effective_coordination_number": 3.96, "oxygen_bond_angstrom": 1.751, "share_of_its_oxygens_on_Si": 0.38, "share_of_its_oxygens_on_Hf": 0.38}, "Lu": {"effective_coordination_number": 5.34, "oxygen_bond_angstrom": 2.213, "share_of_its_oxygens_on_Si": 0.16, "share_of_its_oxygens_on_Hf": 0.72}}, "Si_O_Si_bridges": 45, "oxygens_on_one_Si": 6, "O_O_bonds": 0}, "structure_from_the_learned_potentials": {"cell_angstrom": [10.5, 10.5, 29.0], "elements": "Si O Si Si Si O O O O Si O O Si O O O O O Si O O Si O O Si Si O Si O Si O O O O Si O O Si O Si O O O Si Si O Si Si Si O Si O O O Si O O O O O O O O Si O O O O O Si O O O Hf Hf Hf Hf Hf Hf O Hf O Hf O O O O O Hf Hf O O O O Hf O O O Hf O O O O O Hf O O O O Hf Hf Hf Hf O O O O O O O O Hf O Hf O O O Hf O O O O Hf O O O O Hf O Hf O O Hf O Lu O O O O Lu Ge Lu Lu Lu O O O O Ge O O Lu O O O", "tags": "111101100011101111100011001001100010010001111001001111000110010000110111121221211111212122211222211112121211212212112211112112211122112222221222111111111111111111111", "positions_angstrom": [[8.978, 8.571, 12.067], [9.358, 10.154, 12.053], [6.099, 7.774, 11.802], [2.324, 7.344, 9.593], [8.864, 7.868, 6.448], [10.11, 2.163, 12.032], [1.777, 6.137, 10.528], [5.533, 2.681, 6.785], [7.373, 4.471, 6.145], [2.384, 2.802, 9.0], [3.478, 0.365, 15.148], [9.312, 3.999, 10.423], [5.224, 4.933, 11.758], [10.433, 10.126, 8.676], [4.465, 10.161, 10.628], [8.796, 1.183, 9.926], [5.434, 8.842, 14.494], [3.285, 1.755, 9.8], [7.886, 7.472, 9.509], [9.747, 3.645, 5.496], [7.304, 3.575, 8.589], [9.928, 2.061, 5.876], [3.64, 4.784, 12.06], [0.916, 0.272, 14.778], [4.35, 5.27, 8.905], [6.373, 3.944, 7.295], [2.436, 8.622, 10.569], [0.784, 9.171, 7.664], [3.167, 4.187, 8.786], [2.156, 5.486, 11.991], [1.018, 4.315, 12.083], [6.188, 0.344, 5.766], [8.029, 0.079, 7.612], [1.421, 7.861, 8.349], [0.15, 3.394, 11.094], [2.064, 2.247, 7.537], [4.922, 0.519, 8.119], [6.088, 2.12, 12.084], [10.311, 8.581, 6.527], [8.949, 4.845, 6.278], [3.718, 6.763, 8.984], [9.898, 7.808, 13.091], [5.944, 6.249, 12.396], [8.517, 4.525, 9.135], [4.659, 0.936, 9.69], [1.906, 10.106, 6.98], [2.13, 1.106, 6.404], [8.94, 1.108, 11.551], [5.07, 1.144, 6.619], [5.334, 5.141, 7.636], [3.485, 9.31, 11.57], [4.546, 8.203, 12.135], [5.758, 1.804, 10.511], [7.862, 5.882, 9.656], [7.746, 10.481, 6.006], [3.649, 1.097, 5.82], [9.071, 6.394, 5.772], [5.302, 4.992, 10.16], [6.12, 3.721, 12.297], [9.815, 1.931, 7.505], [0.899, 1.515, 5.405], [2.667, 10.02, 12.769], [9.45, 4.824, 7.835], [9.256, 0.728, 8.444], [8.181, 7.773, 7.932], [7.981, 8.925, 5.566], [2.204, 6.545, 13.181], [7.581, 1.542, 12.31], [8.751, 1.072, 5.289], [2.345, 10.029, 14.386], [6.447, 7.904, 10.199], [1.034, 2.927, 9.84], [1.939, 6.129, 20.015], [7.09, 9.022, 23.282], [5.397, 7.431, 18.378], [8.84, 6.438, 22.183], [5.337, 1.186, 22.181], [3.564, 4.685, 19.643], [5.338, 6.435, 22.184], [5.596, 7.063, 16.342], [0.034, 4.998, 19.596], [8.86, 0.912, 19.994], [3.479, 4.517, 16.122], [6.734, 3.629, 17.785], [1.837, 10.317, 23.652], [0.419, 0.474, 17.765], [0.093, 5.029, 21.704], [2.281, 8.534, 14.967], [0.089, 9.025, 23.283], [1.838, 6.436, 22.188], [0.085, 10.278, 21.699], [0.14, 6.214, 18.002], [3.453, 3.366, 17.86], [3.586, 10.274, 21.697], [0.089, 3.772, 23.285], [7.09, 2.299, 21.893], [1.836, 2.623, 23.708], [5.368, 6.117, 20.065], [7.09, 4.706, 19.62], [8.461, 3.781, 15.881], [7.102, 6.044, 18.122], [8.84, 7.874, 23.71], [8.986, 8.921, 19.422], [5.338, 10.315, 23.654], [7.142, 10.084, 19.502], [0.09, 7.555, 21.893], [0.168, 4.935, 14.645], [3.762, 8.551, 17.999], [8.836, 10.315, 23.658], [3.608, 9.92, 19.534], [8.84, 1.187, 22.182], [3.589, 9.022, 23.281], [0.059, 10.102, 19.66], [1.838, 7.876, 23.711], [5.276, 3.547, 19.774], [6.993, 8.741, 17.807], [7.09, 10.272, 21.697], [3.588, 7.548, 21.896], [6.957, 0.947, 18.011], [9.765, 8.804, 16.283], [5.316, 0.888, 19.988], [5.263, 2.103, 18.22], [0.088, 2.306, 21.89], [10.213, 3.226, 15.194], [1.642, 3.63, 19.568], [7.09, 7.549, 21.894], [8.836, 5.064, 23.654], [6.9, 5.198, 16.218], [8.82, 6.146, 20.075], [5.43, 8.897, 19.848], [5.339, 2.623, 23.707], [3.585, 5.022, 21.701], [1.843, 2.072, 18.289], [8.96, 3.73, 19.253], [7.086, 5.023, 21.699], [3.588, 2.3, 21.894], [5.336, 5.064, 23.657], [3.587, 3.771, 23.284], [8.84, 2.623, 23.71], [1.836, 1.188, 22.179], [2.953, 3.078, 14.828], [5.339, 7.874, 23.708], [7.089, 3.77, 23.282], [1.838, 5.066, 23.664], [0.615, 6.975, 14.576], [1.75, 0.969, 20.035], [2.417, 6.157, 15.953], [9.02, 8.096, 10.49], [3.517, 0.872, 18.112], [4.127, 7.314, 14.611], [10.305, 10.446, 16.122], [2.097, 7.198, 18.052], [8.848, 7.375, 17.953], [8.517, 2.341, 17.656], [7.38, 8.449, 12.553], [1.681, 8.915, 19.432], [9.167, 1.223, 15.818], [8.165, 6.657, 15.796], [4.261, 1.859, 14.76], [5.037, 1.57, 13.19], [5.247, 2.282, 16.115], [7.043, 8.517, 15.605], [5.124, 4.995, 15.174], [3.853, 5.85, 18.047], [0.568, 3.03, 16.959]]}, "structure_after_r2SCAN": {"cell_angstrom": [10.5, 10.5, 29.0], "elements": "Si O Si Si Si O O O O Si O O Si O O O O O Si O O Si O O Si Si O Si O Si O O O O Si O O Si O Si O O O Si Si O Si Si Si O Si O O O Si O O O O O O O O Si O O O O O Si O O O Hf Hf Hf Hf Hf Hf O Hf O Hf O O O O O Hf Hf O O O O Hf O O O Hf O O O O O Hf O O O O Hf Hf Hf Hf O O O O O O O O Hf O Hf O O O Hf O O O O Hf O O O O Hf O Hf O O Hf O Lu O O O O Lu Ge Lu Lu Lu O O O O Ge O O Lu O O O", "tags": "111101100011101111100011001001100010010001111001001111000110010000110111121221211111212122211222211112121211212212112211112112211122112222221222111111111111111111111", "positions_angstrom": [[9.012, 8.572, 12.009], [9.383, 10.156, 12.05], [6.11, 7.763, 11.78], [2.324, 7.343, 9.564], [8.864, 7.868, 6.448], [10.088, 2.2, 12.094], [1.753, 6.133, 10.467], [5.533, 2.681, 6.785], [7.373, 4.471, 6.145], [2.384, 2.802, 9.0], [3.402, 0.302, 15.022], [9.322, 3.985, 10.416], [5.249, 4.936, 11.753], [10.433, 10.126, 8.676], [4.54, 10.158, 10.604], [8.835, 1.203, 9.934], [5.348, 8.827, 14.189], [3.303, 1.766, 9.804], [7.897, 7.472, 9.498], [9.747, 3.645, 5.496], [7.304, 3.575, 8.589], [9.928, 2.061, 5.876], [3.663, 4.871, 12.062], [0.865, 0.226, 14.45], [4.35, 5.27, 8.905], [6.373, 3.944, 7.295], [2.44, 8.666, 10.459], [0.784, 9.171, 7.664], [3.167, 4.187, 8.786], [2.15, 5.506, 11.928], [1.092, 4.271, 11.999], [6.188, 0.344, 5.766], [8.029, 0.079, 7.612], [1.421, 7.861, 8.349], [0.159, 3.376, 11.068], [2.064, 2.247, 7.537], [4.922, 0.519, 8.119], [6.089, 2.096, 11.98], [10.311, 8.581, 6.527], [8.949, 4.845, 6.278], [3.718, 6.763, 8.984], [9.917, 7.75, 12.98], [6.028, 6.232, 12.372], [8.518, 4.523, 9.134], [4.677, 0.946, 9.671], [1.906, 10.106, 6.98], [2.13, 1.106, 6.404], [8.945, 1.105, 11.557], [5.07, 1.144, 6.619], [5.334, 5.141, 7.636], [3.522, 9.274, 11.462], [4.5, 8.058, 11.936], [5.824, 1.825, 10.392], [7.887, 5.885, 9.671], [7.746, 10.481, 6.006], [3.649, 1.097, 5.82], [9.071, 6.394, 5.772], [5.309, 4.989, 10.153], [6.112, 3.686, 12.259], [9.815, 1.931, 7.505], [0.899, 1.515, 5.405], [2.7, 9.954, 12.653], [9.45, 4.824, 7.835], [9.256, 0.728, 8.444], [8.181, 7.773, 7.932], [7.981, 8.925, 5.566], [2.115, 6.598, 13.067], [7.568, 1.516, 12.276], [8.751, 1.072, 5.289], [2.3, 9.96, 14.234], [6.471, 7.911, 10.183], [1.014, 2.855, 9.822], [1.997, 5.952, 19.609], [7.154, 8.833, 22.866], [5.472, 7.267, 17.962], [8.904, 6.249, 21.767], [5.402, 0.998, 21.764], [3.61, 4.5, 19.236], [5.402, 6.247, 21.768], [5.652, 6.914, 15.902], [0.078, 4.828, 19.176], [8.933, 0.736, 19.587], [3.494, 4.412, 15.802], [6.789, 3.478, 17.383], [1.901, 10.128, 23.235], [0.486, 0.249, 17.37], [0.157, 4.841, 21.288], [2.196, 8.497, 14.88], [0.153, 8.836, 22.866], [1.902, 6.248, 21.771], [0.15, 10.09, 21.282], [0.2, 6.054, 17.566], [3.495, 3.193, 17.471], [3.651, 10.085, 21.28], [0.153, 3.584, 22.868], [7.154, 2.111, 21.476], [1.9, 2.434, 23.292], [5.445, 5.954, 19.651], [7.135, 4.548, 19.204], [8.453, 3.557, 15.4], [7.147, 5.878, 17.693], [8.904, 7.685, 23.294], [9.049, 8.754, 19.007], [5.402, 10.126, 23.237], [7.218, 9.913, 19.092], [0.154, 7.366, 21.476], [0.204, 4.758, 14.426], [3.835, 8.386, 17.59], [8.901, 10.127, 23.241], [3.689, 9.751, 19.13], [8.904, 0.998, 21.766], [3.653, 8.834, 22.865], [0.122, 9.925, 19.261], [1.903, 7.688, 23.295], [5.329, 3.383, 19.378], [7.062, 8.584, 17.38], [7.155, 10.084, 21.281], [3.652, 7.36, 21.479], [7.015, 0.794, 17.645], [9.885, 8.575, 15.942], [5.378, 0.705, 19.598], [5.32, 1.934, 17.841], [0.152, 2.118, 21.474], [10.23, 3.004, 14.74], [1.67, 3.47, 19.123], [7.154, 7.36, 21.477], [8.9, 4.876, 23.238], [6.97, 5.006, 15.8], [8.878, 5.992, 19.648], [5.51, 8.719, 19.432], [5.403, 2.434, 23.291], [3.649, 4.833, 21.285], [1.872, 1.89, 17.868], [9.01, 3.582, 18.845], [7.15, 4.834, 21.283], [3.652, 2.111, 21.477], [5.401, 4.875, 23.24], [3.652, 3.582, 22.868], [8.904, 2.435, 23.294], [1.9, 1.0, 21.763], [2.924, 2.95, 14.549], [5.403, 7.685, 23.291], [7.153, 3.582, 22.866], [1.903, 4.877, 23.247], [0.49, 6.847, 14.542], [1.778, 0.824, 19.62], [2.431, 6.055, 15.658], [9.039, 8.135, 10.434], [3.578, 0.715, 17.75], [4.018, 7.294, 14.387], [10.29, 10.262, 15.776], [2.152, 7.059, 17.706], [8.883, 7.197, 17.561], [8.567, 2.189, 17.24], [7.41, 8.444, 12.53], [1.765, 8.756, 19.068], [9.072, 0.948, 15.463], [8.238, 6.491, 15.394], [4.224, 1.734, 14.512], [4.953, 1.462, 12.927], [5.34, 2.081, 15.763], [7.047, 8.38, 15.164], [5.149, 4.774, 14.864], [3.93, 5.679, 17.655], [0.486, 2.748, 16.564]]}, "run_times": ["melt and quench of 2 cells with the learned potential PET-MAD, 64 runs (165 atoms): 2,014 to 6,081 s each on 4 vCPUs (AMD EPYC, Intel Xeon).", "r²SCAN relaxation, 128 runs (165 atoms): 111 to 1,196 s each on 16 vCPUs (AMD EPYC, Intel Xeon).", "HSE06 single point, 4 runs (165 atoms): 721 to 975 s each on 16 vCPUs (AMD EPYC, Intel Xeon)."]}